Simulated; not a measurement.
{"formula": "La2Rh3InGe4", "space_group": "P-4m2", "property": "electric field gradients and quadrupole couplings", "method": {"name": "r²SCAN", "program": "dft", "known_error": "In our tests on 74 crystals, 83 quadrupole couplings of various elements lay typically 10% from the measured ones, and within 25% four times in five, though small ones can be far off."}, "notes": ["The gradients are for atoms at rest. Vzz is the tensor's principal value of largest size. A coupling is the size of eQVzz/h, for the isotope's tabulated quadrupole moment Q (Stone, IAEA, INDC(NDS)-0833, 2021). A site's number counts its element's sites in the structure's order.", "Spin–orbit coupling is left out, which can move the gradients at and beside In. In our tests it moved some heavy elements' by next to nothing, and Bi's in Bi₂Se₃ by over half."], "caution": "Some of these results are doubtful; see the notes after them.", "structure": {"cell": {"a": 4.329, "c": 10.502}, "sites": [["La", "2g", 0, 0.5, 0.2639], ["Rh", "1a", 0, 0, 0], ["Rh", "2g", 0, 0.5, 0.6153], ["In", "1b", 0.5, 0.5, 0], ["Ge", "1c", 0.5, 0.5, 0.5], ["Ge", "1d", 0, 0, 0.5], ["Ge", "2g", 0, 0.5, 0.847]], "relaxed_in": "r²SCAN", "starting_structure": "a calculated one from the Alexandria database"}, "values": {"sites": {"La": {"Vzz_1e21_V_per_m2": 4.51, "asymmetry": 0.67, "isotope": "139La", "quadrupole_coupling_size_MHz": 22.5, "highest_NQR_line_MHz": 4.59}, "Rh1": {"Vzz_1e21_V_per_m2": -1.52, "asymmetry": 0.0}, "Rh2": {"Vzz_1e21_V_per_m2": -1.03, "asymmetry": 0.6}, "In": {"Vzz_1e21_V_per_m2": -4.18, "asymmetry": 0.0, "Vzz_axis": "along c", "isotope": "115In", "quadrupole_coupling_size_MHz": 78.1, "highest_NQR_line_MHz": 13.0}, "Ge1": {"Vzz_1e21_V_per_m2": -6.13, "asymmetry": 0.0, "isotope": "73Ge", "quadrupole_coupling_size_MHz": 29.0, "highest_NQR_line_MHz": 4.84}, "Ge2": {"Vzz_1e21_V_per_m2": -5.48, "asymmetry": 0.0, "isotope": "73Ge", "quadrupole_coupling_size_MHz": 26.0, "highest_NQR_line_MHz": 4.33}, "Ge3": {"Vzz_1e21_V_per_m2": 2.79, "asymmetry": 0.51, "isotope": "73Ge", "quadrupole_coupling_size_MHz": 13.2, "highest_NQR_line_MHz": 2.16}}}, "ground_state": {"method": "r²SCAN", "program": "dft", "energy_above_hull_meV_per_atom": 62, "magnetic_order": "none"}, "notes_on_the_results": {"notes": ["By Löwdin's projections, In's p orbital along the axis of Vzz holds 0.73 electrons, and the two across it 0.70 each on average. These counts move charge from anions to cations, so they compare only between sites with like neighbours, and to about 0.03 electron. In our tests an imbalance of under 0.2 electron followed the gradient poorly.", "At La, Rh1, Rh2, Ge1, Ge2 and Ge3, a coarser mesh of k-points may change the gradient by up to a quarter, or by 0.04 × 10²¹ V/m² where it is small."]}, "run_times": {"this_property": ["r²SCAN single point with electric field gradients, 2 runs (10 atoms): 19 s (968 k-points) and 37 s (1,960 k-points) on 16 vCPUs (AMD EPYC).", "r²SCAN single point (10 atoms, 432 k-points): 44 s on 4 vCPUs (Intel Xeon).", "Together these used 18 vCPU-minutes."]}}